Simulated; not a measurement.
{"formula": "Mg4Ta2O9", "space_group": "P-3c1", "property": "infrared spectrum", "method": {"name": "r²SCAN, from the harmonic vibrations at Γ and the Born charges", "program": "dft", "known_error": "In our tests of r²SCAN on 200 measured infrared and Raman lines of 41 crystals, half of the frequencies were within 1.6% and nine in ten within 7%, soft ones worst, but no intensity was compared with a measurement."}, "notes": ["By symmetry, the optical modes are 7A1g + 15Eg, seen in Raman spectra alone; 7A2u + 14Eu, seen in infrared spectra alone; and 7A1u + 8A2g, seen in neither.", "The lines are at their harmonic, transverse frequencies. Stability away from Γ wasn't calculated. Only some are described one by one, mostly the strongest. Intensities are areas, averaged over directions and for a mole of the formula as it's written. A relative one has the largest as 100, and is null where symmetry forbids the line. Brackets give the direction of the field that is absorbed. Only the main shares of the kinetic energy are given. A line with no motion named may still stretch bonds.", "The values leave out spin–orbit coupling.", "The remaining notes are on the crystal's structure and ground state.", "In a wide-gap oxide of Ti, V, Nb, Ta, Mo or W, the gap in r²SCAN is typically 0 to 15% below the measured edge of absorption, by our tests."], "structure": {"cell": {"a": 5.155, "c": 14.029}, "sites": [["Mg", "4d", "1/3", "2/3", 0.0162], ["Mg", "4d", "1/3", "2/3", 0.3094], ["Ta", "4c", 0, 0, 0.1427], ["O", "6f", 0.2885, 0, 0.25], ["O", "12g", 0.0287, 0.3467, 0.9153]], "relaxed_in": "r²SCAN", "starting_structure": "a measured one from the Crystallography Open Database"}, "values": {"infrared_active_lines": 21, "strongest_line_cm-1": 626, "its_intensity_km_per_mol": 2099, "total_intensity_km_per_mol": 12268, "highest_polar_longitudinal_frequency_cm-1": 809, "lines": [{"frequency_cm-1": 77, "symmetry": "Eu (⊥ c)", "relative_intensity": 0, "raman_active": false, "kinetic_energy": "Ta 71%, O 16%"}, {"frequency_cm-1": 294, "symmetry": "A2u (∥ c)", "relative_intensity": 69, "raman_active": false, "kinetic_energy": "O 76%, Mg 18%"}, {"frequency_cm-1": 302, "symmetry": "Eu (⊥ c)", "relative_intensity": 47, "raman_active": false, "kinetic_energy": "O 58%, Mg 42%"}, {"frequency_cm-1": 309, "symmetry": "Eu (⊥ c)", "relative_intensity": 33, "raman_active": false, "kinetic_energy": "O 51%, Mg 48%"}, {"frequency_cm-1": 331, "symmetry": "A2u (∥ c)", "relative_intensity": 34, "raman_active": false, "kinetic_energy": "Mg 69%, O 31%", "motion": "stretches Mg–O"}, {"frequency_cm-1": 384, "symmetry": "Eu (⊥ c)", "relative_intensity": 56, "raman_active": false, "kinetic_energy": "O 82%, Mg 17%", "motion": "stretches Mg–O"}, {"frequency_cm-1": 416, "symmetry": "Eu (⊥ c)", "relative_intensity": 57, "raman_active": false, "kinetic_energy": "O 77%, Mg 20%", "motion": "stretches Mg–O"}, {"frequency_cm-1": 482, "symmetry": "Eu (⊥ c)", "relative_intensity": 61, "raman_active": false, "kinetic_energy": "O 95%", "motion": "stretches Ta–O"}, {"frequency_cm-1": 626, "symmetry": "Eu (⊥ c)", "relative_intensity": 100, "raman_active": false, "kinetic_energy": "O 93%", "motion": "stretches Ta–O"}, {"frequency_cm-1": 818, "symmetry": "A1g", "relative_intensity": null, "raman_active": true, "kinetic_energy": "O 97%", "motion": "stretches Ta–O"}], "all_absorbing_lines_cm-1": [77, 196, 219, 238, 294, 302, 309, 321, 331, 362, 384, 395, 416, 432, 437, 482, 581, 617, 623, 626, 766], "their_relative_intensities": [0, 0, 2, 2, 69, 47, 33, 0, 34, 5, 56, 22, 57, 13, 14, 61, 0, 31, 27, 100, 11]}, "ground_state": {"method": "r²SCAN", "program": "dft", "energy_above_hull_meV_per_atom": 0, "magnetic_order": "none"}, "notes_on_the_results": {"notes": ["The Born charges, as means over directions and each element's atoms, are 2.27 for Mg, 5.16 for Ta and −2.16 for O."]}, "run_times": {"this_property": ["r²SCAN DFPT Γ-point phonons, permittivity and Born charges with their ground state (30 atoms, 36 k-points, 36-point k-mesh for the field's response in a reduced basis): 6.0 min on 16 vCPUs (AMD EPYC)."]}}